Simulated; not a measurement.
{"formula": "MgNiCo3O8", "space_group": "R-3m", "property": "Bader charges", "method": {"name": "r²SCAN+U (U = 2.4 eV on Ni and 2.3 eV on Co), with Bader's analysis of the density", "program": "our DFT code", "known_error": "In our tests on over 100 crystals, our DFT code's and VASP's mean charges of an element differed by 0.01 e in the median, and by about 0.3 e at most, in perchlorates, where our DFT code's match a calculation with all the electrons."}, "notes": ["Sites are numbered by element in the order of the structure's list, and are given only where an element's atoms differ by 0.05 e or more.", "A Bader charge is not an oxidation state: in a salt it's usually smaller, and in an alloy it also counts how the atoms share the space.", "Our own script averages the atoms' charges, and gives any maximum of the density on a bond between two like atoms of a non-metal or metalloid to those atoms.", "The remaining notes are on the crystal's structure and ground state.", "In our tests on oxides, the gap in r²SCAN with a U missed measured ones by 0.5 eV on average, and was about as often too wide as too narrow.", "r²SCAN+U can choose the wrong magnetic order, or give one to a crystal that really has none."], "caution": "The crystal's structure or ground state is in some doubt; see the notes after the results.", "structure": {"cell": {"a": 5.721, "c": 14.295}, "sites": [["Mg", "3a", 0, 0, 0], ["Ni", "3b", 0, 0, 0.5], ["Co", "9e", 0.5, 0, 0], ["O", "6c", 0, 0, 0.2665], ["O", "18h", 0.1535, 0.8465, 0.5978]], "relaxed_in": "r²SCAN+U (U = 2.4 eV on Ni and 2.3 eV on Co)", "starting_structure": "a calculated one from the Materials Project"}, "values": {"mean_charges_e": {"Mg": 1.76, "Ni": 1.38, "Co": 1.65, "O": -1.01}, "charges_of_unlike_sites_e": {"O1": -0.86, "O2": -1.07}, "mean_basin_volumes_Å3": {"Mg": 4.4, "Ni": 9.1, "Co": 6.8, "O": 12.7}}, "ground_state": {"method": "r²SCAN+U", "program": "our DFT code", "energy_above_hull_meV_per_atom": 111, "magnetic_order": "ferrimagnetic"}, "notes_on_the_results": {"notes": ["The remaining notes are on the crystal's structure and ground state.", "Another structure of this formula, one from the Materials Project in space group R3m, lies 31 meV per atom below the crystal."]}, "run_times": {"this_property": ["Our DFT code, r²SCAN+U single point with Bader charges (13 atoms, 400 k-points, spin-polarised): 88 s on 4 vCPUs (AMD EPYC)."]}}